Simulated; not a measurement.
{"formula": "Pb3Sn2GeTe6", "space_group": "C2/m", "property": "Mössbauer parameters", "of": {"nucleus": "119Sn"}, "method": {"name": "r²SCAN+rVV10", "program": "dft", "known_error": "In our tests its isomer shifts missed 27 measured ones by 0.12 mm/s on average, and its splittings were typically a quarter off, and too large for tin(II)."}, "notes": ["The parameters are for atoms at rest. Velocities are for the γ ray of 23.87 keV. The splitting has the sign of eQVzz, for the excited level's tabulated quadrupole moment Q of −132 mb (Stone, IAEA, INDC(NDS)-0833, 2021).", "The isomer shift is against CaSnO₃ or SnO₂, from the density at the nucleus by a straight line that is fitted to the measured shifts of 27 sites. How well it ranks similar crystals hasn't been tested.", "Spin–orbit coupling is left out, which can move the gradients at and beside Pb, Sn and Te. In our tests it moved some heavy elements' by next to nothing, and Bi's in Bi₂Se₃ by over half.", "The remaining notes are on the crystal's structure and ground state.", "Without spin–orbit coupling, the gap in r²SCAN+rVV10 of a compound of Pb, Bi or Po can be far wider than the real one, as it is in PbTe and Bi₂Te₃.", "With spin–orbit coupling a gap in r²SCAN+rVV10 is usually too narrow, so it needn't be nearer the real one than the gap without."], "values": {"sites": {"Sn": {"isomer_shift_mm_per_s": 3.55, "quadrupole_splitting_mm_per_s": -0.05, "Vzz_1e21_V_per_m2": 0.61, "asymmetry": 0.24, "Vzz_axis": "at 73° to its shortest bond (to Te)"}}}, "structure": {"cell": {"a": 19.592, "b": 4.482, "c": 8.999, "beta": 103.54}, "sites": [["Pb", "2a", 0, 0, 0], ["Pb", "4i", 0.332, 0, 0.6656], ["Sn", "4i", 0.3352, 0, 0.169], ["Ge", "2c", 0, 0, 0.5], ["Te", "4i", 0.1589, 0, 0.5854], ["Te", "4i", 0.1683, 0, 0.0796], ["Te", "4i", 0.4998, 0, 0.2671]], "relaxed_in": "r²SCAN+rVV10", "starting_structure": "a calculated one from the Alexandria database"}, "ground_state": {"method": "r²SCAN+rVV10", "program": "dft", "energy_above_hull_meV_per_atom": 25, "magnetic_order": "none"}, "notes_on_the_results": {"notes": ["By Löwdin's projections, Sn's valence shell holds 1.88 s and 1.93 p electrons, of which the p orbital along the axis of Vzz holds 0.64 electrons, and the two across it 0.65 each on average. These counts move charge from anions to cations, so they compare only between sites with like neighbours, and to about 0.03 electron. In our tests an imbalance of under 0.2 electron followed the gradient poorly. In a few test crystals an s electron was worth about +3.6 mm/s of shift, and a p electron −0.4."]}, "run_times": {"this_property": ["r²SCAN+rVV10 single point with electric field gradients (12 atoms, 120 k-points): 19 s on 16 vCPUs (Intel Xeon).", "r²SCAN+rVV10 single point (12 atoms, 120 k-points): 27 s on 16 vCPUs (Intel Xeon).", "Together these used 12 vCPU-minutes."]}}